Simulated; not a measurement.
{"formula": "MnAu2F8", "space_group": "P-1", "property": "magnetic ground state among collinear orders", "method": {"name": "r²SCAN+U+rVV10 (U = 1.7 eV on Mn)", "program": "dft", "known_error": "On oxides and halides with a U in our tests, it told rightly whether a magnet has a net moment or is an antiferromagnet in 158 of 184, missed measured ordered moments by 0.3 μB on average, and gave an order to 10 of 11 that really have none. Its competing phases and elements may have used any of our builds. Put on one zero, their energies agreed within 0.13 meV per atom in nine of ten, but about one magnetic run in fifty ended in another state."}, "notes": ["The moments are spins alone, and a site's is that within a sphere whose radius is about 0.4 of its atom's shortest bond.", "A label such as F2 counts that element's sites, in the structure's order.", "The values with spin–orbit coupling rest on a further run, with no atom moved and the spins started along c. All the others leave it out.", "In our tests on five chlorides and bromides, the gap in r²SCAN with a U was up to 1.5 eV too narrow. We have tested no fluoride, whose gap may be several eV too narrow."], "caution": "Some of these results are doubtful; see the notes after them.", "structure": {"cell": {"a": 4.613, "b": 6.176, "c": 6.18, "alpha": 91.98, "beta": 77.57, "gamma": 64.7}, "sites": [["Mn", "1a", 0, 0, 0], ["Au", "2i", 0.4496, 0.3268, 0.6813], ["F", "2i", -0.0163, 0.7945, 0.7981], ["F", "2i", 0.2246, 0.1116, 0.729], ["F", "2i", 0.3265, 0.4519, 0.3971], ["F", "2i", 0.4201, 0.7507, 0.0311]], "relaxed_in": "r²SCAN+U+rVV10 (U = 1.7 eV on Mn)", "starting_structure": "a calculated one from the Alexandria database"}, "values": {"magnetic_order": "antiferromagnetic", "kind_of_order_is_decided_in_this_method": true, "net_moment_μB_per_formula_unit": 0.0, "site_moments_μB": {"Mn": [3.16, -3.16], "Au": [0.26, -0.26], "F2": [0.03, -0.03], "F3": [0.05, -0.05], "F4": [0.04, -0.04]}, "with_spin_orbit": {"sizes_of_spin_moments_μB": {"Mn": 3.17, "Au": 0.25}}, "without_it_on_the_same_k_points": {"sizes_of_spin_moments_μB": {"Mn": 3.16, "Au": 0.26}}, "list_of_orders": [{"order": "the ground state's order (spins opposed in none of the Mn–Mn pairs at 4.64 Å, all at 5.96 Å and all at 6.17 Å)", "energy_meV_per_magnetic_atom": -42}, {"order": "parallel spins on Mn with Au opposed", "energy_meV_per_magnetic_atom": -39}, {"order": "spins opposed in all of the Mn–Mn pairs at 4.64 Å, all at 5.96 Å and all at 6.17 Å", "energy_meV_per_magnetic_atom": -28}, {"order": "spins opposed in all of the Mn–Mn pairs at 4.64 Å, none at 5.96 Å and none at 6.17 Å", "energy_meV_per_magnetic_atom": -27}, {"order": "parallel spins", "energy_meV_per_magnetic_atom": 0}]}, "ground_state": {"method": "r²SCAN+U+rVV10", "program": "dft", "energy_above_hull_meV_per_atom": 78}, "notes_on_the_results": {"notes": ["By their coarse meshes of k-points, the list's energies can be several meV off.", "Another structure of this formula, one built by analogy with a form of NiAu₂F₈, in space group P2_1/c, lies 58 meV per atom below the crystal.", "Spins are parallel out to 4.61 Å, and opposed in all of the Mn–Mn pairs at 5.92 Å and in all at 6.18 Å. The spins form alternating (0 1 −1) layers, 4.4 Å apart.", "This is the lowest state found from 23 collinear starts. The list's distances and energies, per Mn, are from rougher runs with fewer k-points, on the structure relaxed from parallel spins. With the two compared states relaxed and with the full k-points, this state lies 3.6 meV per Mn below the state whose large Mn spins are parallel. The list leaves out further states, from −23 up. In the list, the state at 0 is a metal.", "By our own fit to the orders' energies, the couplings compete. So a non-collinear order, which this search leaves out, may be lower.", "The electrons with a U may settle in several states, and this is the lowest that a search found in this cell."]}}